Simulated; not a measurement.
{"formula": "SrHfO3", "space_group": "Pnma", "property": "a U for most anions' p and metals' d shells, and the gap", "method": {"name": "ACBN0, starting from the crystal as relaxed in r²SCAN", "program": "Octopus 16.4; Quantum ESPRESSO 7.5", "run_in": "PBEsol+U by ACBN0", "as_run": ["Octopus calculated a U, less its J, for each shell below, from its own orbitals and occupations by ACBN0, self-consistently in PBEsol, without spin or spin–orbit coupling and with no atom moved."], "by_quantity": ["band gap: PBEsol with ACBN0's U's"], "in_general": "ACBN0 gives most anions' p shells and most metals' filled or filling d shells a U, from their Hartree–Fock energy, self-consistently in PBEsol without spin–orbit coupling. Its orbitals aren't orthogonalised, which can change gaps by 1 eV. A magnet starts from its ground state's order, and its orbitals' states aren't searched. On 67 crystals, four magnetic, our tests missed measured gaps by 0.5 eV on average, and by up to 2.4. Octopus calculates the U's and the bands, and Quantum ESPRESSO checks the gap with the same U's. Our own scripts read the gaps from them."}, "notes": ["Octopus calculated a U, less its J, for each shell below, from its own orbitals and occupations by ACBN0, self-consistently in PBEsol, without spin or spin–orbit coupling and with no atom moved.", "The band edges were sought on the k-mesh, and at the ground state's own edges and nearest valleys."], "values": {"band_gap_by_ACBN0_in_eV": 6.28, "mean_U_of_the_most_electronegative_anion's_p_shell_by_ACBN0_in_eV": 8.5}, "structure": {"cell": {"a": 5.798, "b": 8.164, "c": 5.768}, "sites": [["Sr", "4c", 0.0264, 0.25, 0.4943], ["Hf", "4a", 0, 0, 0], ["O", "4c", 0.4849, 0.25, 0.5694], ["O", "8d", 0.2176, 0.5365, 0.7175]], "relaxed_in": "r²SCAN", "starting_structure": "a calculated one from the Materials Project"}, "notes_on_the_results": {"notes": ["Hubbard U: Hf 5d 0.49, O1 2p 8.45 and O2 2p 8.45 eV. No other shell gets one. A state counts towards a U by its share on that shell, so the U is smaller, often by half, where the shell's band mixes with another.", "Band gap: those U's give 6.28 eV (Quantum ESPRESSO, which checks it, gives 6.34 eV). It is direct. In plain PBEsol, on the same structure, the gap is 4.14 eV."]}, "run_times": {"this_calculation": ["Octopus, PBEsol ACBN0 self-consistent DFT+U ground state with a second run without U (20 atoms, 32 k-points, 34×34×48 real-space grid): 40 min on 16 vCPUs (Intel Xeon)."]}}